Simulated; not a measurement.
{"series": "Loss of NEtMe from La(NEtMe)Z2 as a radical, in the gas", "what_changes": "the ligand Z, which stays", "about": "These values are gathered from the members' own records, and the series may have further members that aren't given here. A pair of members is compared in the methods that have both. The methods disagree on it if two put it in opposite orders, each by more than any stated margin, and it's otherwise too close to tell if one is within that margin. Signs are counted likewise. A percentage is null where the mean size is within the margin. Agreement between methods doesn't show that they're right.", "quantities": [{"quantity": "the reaction's enthalpy at 298 K, in kJ/mol", "methods_and_checks": ["Single points, in Gaussian bases, on PBE0-D3(BJ) structures, with shared vibrational and spin–orbit terms. CCSD(T) is in a triple-zeta basis, with MP2's correction to quadruple zeta. A member may never have been made. The check that follows covers only the members that are marked as within it. On 30 measured transition metals' bond enthalpies (nearly all to F, Cl or methyl, and none of them to Zr or Hf), ωB97M-V is off by a mean of 18 kJ/mol (4.8%), and passes the marks that were set beforehand."], "members": [{"member": "LaCp2(NEtMe) (Z = Cp)", "note": "CCSD(T) is unsure for LaCp2, whose T1 diagnostic is 0.070.", "ωB97M-V": 344.2, "PBE0-D3(BJ)": 319.4, "r²SCAN-D4": 312.5, "ωB97M(2)": 338.1, "CCSD(T)": 346.4}, {"member": "LaCl2(NEtMe) (Z = Cl)", "ωB97M-V": 374.7, "PBE0-D3(BJ)": 357.0, "r²SCAN-D4": 347.3, "ωB97M(2)": 369.9, "CCSD(T)": 369.8}, {"member": "La(NEtMe)3 (Z = NEtMe, ethylmethylamido)", "ωB97M-V": 340.3, "PBE0-D3(BJ)": 319.1, "r²SCAN-D4": 313.1, "ωB97M(2)": 328.8, "CCSD(T)": 332.9}], "agreement": {"margin": 4.0, "all methods": {"on_each_member's_sign": {"agree": 3, "disagree": 0}, "on_each_pair's_order": {"agree": 2, "disagree": 0, "too_close_to_tell": 1}}, "PBE0-D3(BJ) against ωB97M-V": {"on_each_member's_sign": {"agree": 3, "disagree": 0}, "on_each_pair's_order": {"agree": 2, "disagree": 0, "too_close_to_tell": 1}, "mean_difference": -21.2, "mean_absolute_difference_as_percent_of_the_mean_size": 6.0, "mean_absolute_difference_in_changes_between_members_as_percent_of_their_mean_size": 20.6}, "r²SCAN-D4 against ωB97M-V": {"on_each_member's_sign": {"agree": 3, "disagree": 0}, "on_each_pair's_order": {"agree": 2, "disagree": 0, "too_close_to_tell": 1}, "mean_difference": -28.8, "mean_absolute_difference_as_percent_of_the_mean_size": 8.1, "mean_absolute_difference_in_changes_between_members_as_percent_of_their_mean_size": 13.1}, "ωB97M(2) against ωB97M-V": {"on_each_member's_sign": {"agree": 3, "disagree": 0}, "on_each_pair's_order": {"agree": 2, "disagree": 0, "too_close_to_tell": 1}, "mean_difference": -7.47, "mean_absolute_difference_as_percent_of_the_mean_size": 2.1, "mean_absolute_difference_in_changes_between_members_as_percent_of_their_mean_size": 19.5}, "CCSD(T) against ωB97M-V": {"on_each_member's_sign": {"agree": 3, "disagree": 0}, "on_each_pair's_order": {"agree": 2, "disagree": 0, "too_close_to_tell": 1}, "mean_difference": -3.37, "mean_absolute_difference_as_percent_of_the_mean_size": 1.4, "mean_absolute_difference_in_changes_between_members_as_percent_of_their_mean_size": 27.9}}}, {"quantity": "the length of the bond that breaks, in Å", "methods_and_checks": ["Relaxed in PBE0-D3(BJ), in the DFT code. On 33 measured gas-phase bond lengths, PBE0-D3(BJ) is off by a mean of 0.009 Å (0.5%), and passes the marks that were set beforehand."], "members": [{"member": "LaCp2(NEtMe) (Z = Cp)", "PBE0-D3(BJ)": 2.264}, {"member": "LaCl2(NEtMe) (Z = Cl)", "PBE0-D3(BJ)": 2.203}, {"member": "La(NEtMe)3 (Z = NEtMe, ethylmethylamido)", "PBE0-D3(BJ)": 2.285}]}]}